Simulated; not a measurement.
{"formula": "Cu8AuSe6", "space_group": "R-3", "property": "relaxed structure and formation energy", "method": {"name": "r²SCAN", "program": "dft", "known_error": "On compounds other than oxides and halides in our tests, it missed measured formation enthalpies by 0.06 eV per atom and volumes by 1.6% on average. Its competing phases and elements may have used any of our builds. Put on one zero, their energies agreed within 0.13 meV per atom in nine of ten, but about one magnetic run in fifty ended in another state."}, "notes": ["A learned potential took the relaxation's first steps, and DFT finished it. No distortion of lower symmetry was looked for, except any that an order of spins or orbitals brings, so the crystal may be unstable against one.", "The values with spin–orbit coupling rest on a further run, with no atom moved. All the others leave it out.", "The hull is built from a list of measured and predicted phases of these elements, in the same method. Most of those were relaxed by a learned potential and then loosely by DFT, which in a few left the potential's cell as it was.", "In our tests the cohesive energies of 22 transition metals missed by 0.4 eV per atom on average, and a compound carries its elements' errors in proportion.", "The states at the Fermi level are averaged over about 0.1 eV.", "A label such as Cu1 counts that element's sites, in the structure's order.", "The formation energy is relative to fcc Cu, fcc Au and trigonal Se.", "Our list of phases has no other structure of this formula, so none was compared."], "values": {"formation_energy_eV_per_atom": -0.096, "energy_above_hull_meV_per_atom": 86, "cohesive_energy_eV_per_atom": 3.41, "band_gap_eV": 0.0, "states_at_fermi_level_per_eV_per_atom": 0.45, "unenhanced_sommerfeld_coefficient_mJ_per_K2_per_mol_of_atoms": 1.07, "density_g_per_cm3": 7.18, "volume_Å3_per_atom": 18.17, "magnetic_order": "none", "formation_energy_with_spin_orbit_eV_per_atom": -0.094, "band_gap_with_spin_orbit_eV": 0.0, "states_at_fermi_level_with_spin_orbit_per_eV_per_atom": 0.45, "dimensions_of_bonding": 3, "is_polar": false, "nearest_neighbours_Å": {"Cu–Se": 2.4, "Au–Se": 2.73}, "neighbours": {"Cu1": "3 Se at 2.40 Å and 4 Cu (3 at 2.58 and 1 at 2.70 Å)", "Cu2": "4 Se (3 at 2.40 to 2.50 and 1 at 3.12 Å) and 7 Cu (4 at 2.45 to 2.65 and 3 at 2.99 to 3.07 Å)", "Au": "6 Se at 2.73 Å [AuSe₆ octahedron]", "Se": "5 Cu (4 at 2.40 to 2.50 and 1 at 3.12 Å) and 1 Au at 2.73 Å"}, "shortest_distances_of_other_pairs_Å": {"Cu–Au": 3.42}, "lowest_mixture_of_other_formulas": [{"formula": "Cu3Se2", "space_group": "P-42_1m", "share_of_atoms": 0.667, "formation_energy_eV_per_atom": -0.191, "structure_is_from": "the Materials Project"}, {"formula": "CuSe", "space_group": "P-3m1", "share_of_atoms": 0.267, "formation_energy_eV_per_atom": -0.203, "structure_is_from": "our own calculations"}, {"formula": "Au", "share_of_atoms": 0.067}], "energy_above_that_mixture_meV_per_atom": 86}, "structure": {"cell": {"a": 6.736, "c": 20.813}, "sites": [["Cu", "6c", 0, 0, 0.4352], ["Cu", "18f", 0.024, 0.2673, 0.142], ["Au", "3a", 0, 0, 0], ["Se", "18f", 0.0057, 0.6557, 0.409]], "relaxed_in": "r²SCAN", "before_relaxation": {"source": "a calculated one from the Alexandria database", "space_group": "R-3", "cell": {"a": 6.751, "c": 21.215}, "sites": [["Cu", "6c", 0, 0, 0.4348], ["Cu", "18f", 0.0273, 0.2607, 0.1431], ["Au", "3a", 0, 0, 0], ["Se", "18f", 0.0087, 0.6554, 0.4089]]}}, "notes_on_the_results": {"notes": ["Through its 3 Se, Cu1 shares edges with 3 Cu, and corners with 6 Cu (Cu–Se–Cu 78 to 131°) and 3 Au. Through its 4 Se, Cu2 shares edges with 4 Cu and 1 Au, and corners with 8 Cu (Cu–Se–Cu 75 to 131°) and 2 Au. Through its 6 Se, Au shares edges with 6 Cu, and corners with 18 Cu.", "No lower state came from starting with parallel spins."]}, "run_times": {"relaxation_and_ground_state": ["The learned potential PET-MAD, first guess at the structure, which DFT may not use (15 atoms): 9 s on 4 vCPUs (AMD EPYC).", "r²SCAN single point, 2 runs (15 atoms): 31 s (50 k-points, spin-polarised) and 31 s (128 k-points, light settings) on 4 vCPUs (Intel Xeon).", "r²SCAN single point, 3 runs (15 atoms): from 10 s (128 k-points, spin-polarised, light settings) to 21 s (432 k-points) on 16 vCPUs (Intel Xeon), summing to 46 s.", "r²SCAN relaxation (15 atoms, 196 k-points, 6 steps): 34 s on 16 vCPUs (Intel Xeon).", "r²SCAN single point with band energies (15 atoms, 196 k-points, bands at 138 k-points): 32 s on 16 vCPUs (Intel Xeon).", "r²SCAN single point with density of states (15 atoms, 81 k-points, 648-point k-mesh for the density of states): 23 s on 16 vCPUs (Intel Xeon).", "r²SCAN+SOC single point with density of states (15 atoms, 81 k-points, 648-point k-mesh for the density of states): 78 s on 16 vCPUs (Intel Xeon).", "Together these used 62 vCPU-minutes."]}}